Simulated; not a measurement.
{"formula": "NaSCN·2H2O", "space_group": "C2/c", "property": "effective masses", "method": {"name": "r²SCAN+rVV10 without spin–orbit coupling or phonons, as the bare bands' conductivity masses, averaged over each edge's carriers at 300 K", "program": "The DFT code and BoltzTraP2 26.3.1", "known_error": "We have no test on bands as narrow as its holes', whose masses depend strongly on the functional, and whose real carriers often hop as small polarons, while in our tests the electrons' masses of 12 semiconductors were 8% off HSE06's."}, "notes": ["A carrier's mass is the harmonic mean over directions.", "The distance to the next band is the least at one k-point, among the states within 0.1 eV of the edge.", "Values are capped at 50 mₑ. A heavier mass is only rough, and the interpolation's noise can make it far too light.", "Coordinates of k are in the reciprocal axes of the conventional cell.", "The remaining notes are on the crystal's structure and ground state.", "The gap in r²SCAN+rVV10 is typically 20 to 30% too narrow, by our tests."], "structure": {"cell": {"a": 11.972, "b": 13.67, "c": 6.222, "beta": 110.73}, "sites": [["Na", "4e", 0, 0.0661, 0.25], ["Na", "4e", 0, 0.8033, 0.25], ["C", "8f", 0.2252, 0.0727, 0.7051], ["O", "8f", 0.1154, 0.1875, 0.1507], ["O", "8f", 0.1361, 0.3303, 0.7426], ["N", "8f", 0.1224, 0.0657, 0.6701], ["H", "8f", 0.1164, 0.255, 0.2019], ["H", "8f", 0.1238, 0.3776, 0.8492], ["H", "8f", 0.1243, 0.3676, 0.6026], ["H", "8f", 0.1996, 0.1756, 0.1743], ["S", "8f", 0.1312, 0.4204, 0.2418]], "relaxed_in": "r²SCAN+rVV10", "starting_structure": "a measured one from the Crystallography Open Database"}, "values": {"electron_mass_mₑ": 0.67, "electron_masses_by_direction_mₑ": {"at 6° from c": 0.56, "at 6° from the normal to the bc plane": 0.69, "along b": 0.79}, "electron_density_of_states_mass_mₑ": 0.65, "effective_density_of_conduction_states_at_300_K_per_cm3": 1.3e+19, "conduction_bottom_at": "Γ", "distance_to_the_next_conduction_band_eV": 0.33, "hole_mass_mₑ": 4.5, "hole_masses_by_direction_mₑ": {"at 14° from c": 2.0, "at 14° from the normal to the bc plane": 6.6, "along b": "over 50"}, "hole_density_of_states_mass_mₑ": 6.6, "effective_density_of_valence_states_at_300_K_per_cm3": 4.3e+20, "valence_top_at": "zone-boundary point k = (0.5, 0.5, 0)", "distance_to_the_next_valence_band_eV": 0.04}, "ground_state": {"method": "r²SCAN+rVV10", "program": "dft", "energy_above_hull_meV_per_atom": 89, "magnetic_order": "none"}, "notes_on_the_results": {"notes": ["Holes, whose edge lies at the zone-boundary point k = (0.5, 0.5, 0): 1.98 mₑ at 14° from c, 6.60 at 14° from the normal to the bc plane and over 190 along b, with a harmonic mean of 4.52. Their density-of-states mass, with all bands and valleys, is 6.61 mₑ. At the edge's own wavevector, the next band lies 0.16 eV lower. Among the states within 0.1 eV of the edge, that vertical distance falls to about 0.04 eV."]}, "run_times": {"this_property": ["r²SCAN+rVV10 single point with band energies, 5 runs (40 atoms, 24 k-points): from 13 s (bands at 36 k-points) to 33 s (bands at 320 k-points) on 16 vCPUs (AMD EPYC), summing to 2.2 min.", "BoltzTraP2, band interpolation and Boltzmann transport (40 atoms, 8 bands, 496 irreducible k-points): 6 s on 4 vCPUs (Intel Xeon).", "Together these used 36 vCPU-minutes."]}}